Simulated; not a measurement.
{"formula": "Rb2LiGaBi2", "space_group": "Ibam", "property": "refractive index and optical absorption", "method": {"name": "r²SCAN with spin–orbit coupling, by independent particles, with the shift that would give HSE06's gap without the coupling, and without excitons, local fields or phonons", "program": "dft"}, "notes": ["Optical spectrum by independent particles, in the DFT code with r²SCAN and spin–orbit coupling, on the structure that r²SCAN+rVV10 relaxed, without excitons, local fields or phonons. Each transition is smeared by 0.1 eV, which limits how well an onset is placed.", "The remaining notes are on the crystal's structure and ground state.", "The ground state's two gaps alone don't show whether spin–orbit coupling has inverted the bands.", "Without spin–orbit coupling, the gap in r²SCAN+rVV10 of a compound of Pb, Bi or Po can be far wider than the real one, as it is in PbTe and Bi₂Te₃.", "With spin–orbit coupling a gap in r²SCAN+rVV10 is usually too narrow, unless the bands are inverted, so it needn't be nearer the real one than the gap without."], "caution": "Some of these results are doubtful; see the notes after them.", "values": {"refractive_index_at_589_nm": null, "onset_of_direct_absorption_at_1_per_μm_eV": null}, "structure": {"cell": {"a": 6.976, "b": 16.462, "c": 7.031}, "sites": [["Rb", "8j", 0.238, 0.1676, 0], ["Li", "4a", 0, 0, 0.25], ["Ga", "4b", 0.5, 0, 0.25], ["Bi", "8j", 0.2281, 0.4065, 0]], "relaxed_in": "r²SCAN+rVV10", "starting_structure": "a calculated one from the Alexandria database"}, "ground_state": {"method": "r²SCAN+rVV10", "program": "dft", "energy_above_hull_meV_per_atom": 0, "magnetic_order": "none"}, "notes_on_the_results": {"notes": ["Since the unshifted direct gap with the coupling is so narrow, none of the figures in these notes is given as a value.", "Every transition is moved up by 0.24 eV, which without the coupling would make the least direct gap 0.82 eV, as in HSE06. The coupling narrows r²SCAN's least direct gap by 0.51 eV, to 0.07 eV, which the shift makes 0.31 eV. It narrows r²SCAN's band gap by 0.51 eV, and the same change turns the 0.79 eV in HSE06 into 0.28 eV.", "Averaged over polarisations, absorption reaches 1 per μm (10⁴ cm⁻¹) at 0.41 eV, which is 0.13 eV above the band gap of 0.28 eV, and 10 per μm at 1.26 eV. At 589 nm (2.10 eV) it is 22 per μm.", "Some polarisation reaches 1 per μm at 0.39 eV, and at 0.76 eV all of them do, a spread of 0.37 eV. By axis, it is first reached at 0.39 eV along a, 0.76 eV along b and 0.40 eV along c. In between, the strongest absorption falls back to 0.64 per μm, at 0.66 eV.", "Up to 7 eV, the mean ε₂, smoothed by 0.1 eV, has peaks of 1.8 at 0.5 eV, 10 at 1.8 eV, 11 at 3.4 eV and 9.9 at 4.3 eV.", "With the ions held, the mean permittivity is 12.30 in the static limit, for a long-wave index of 3.51 and a birefringence of 0.706. At 589 nm the mean refractive index is 2.69 (2.40 along a, 2.87 along b and 2.81 along c), with a birefringence of 0.476. That photon's energy lies above the direct gap, so the index there is the real part of a complex one, and can change fast with the wavelength. The mean index rises by 0.0826 from 656 to 486 nm, for an Abbe number of 20.5, which doesn't count, since the crystal absorbs at or near those wavelengths.", "Sunlight (AM1.5G) offers 69.0 mA/cm² above the band gap of 0.28 eV, of which a film 500 nm thick on a mirror, with no reflection at its front, absorbs 63.3. With only the radiative loss of a perfect absorber with that gap, the film's efficiency would be 3.8%.", "Without the coupling, by the same functional and shift, absorption would reach 1 per μm at 1.19 eV, which is 0.40 eV above its band gap of 0.79 eV; the spread between polarisations would be 0.33 eV; at 589 nm the absorption would be 27 per μm and the index 3.92; the film's efficiency would be 20.6%.", "The shift exceeds the unshifted direct gap with the coupling, so the strength of the absorption near the edge is uncertain. With the coupling the unshifted direct gap is under 0.15 eV. In this sum one k-point at so narrow a gap stands for its whole cell of the mesh, or is missed, so the absorption near the edge and the permittivity can be out several times over."], "on_the_method": {"known_error": "Our tests don't cover a spectrum that fails its checks."}}, "run_times": {"this_property": ["r²SCAN single point, 2 runs (12 atoms): 13 s (32 k-points) and 21 s (120 k-points) on 4 vCPUs (Intel Xeon).", "r²SCAN single point with band energies (12 atoms, 64 k-points, bands at 59 k-points): 18 s on 16 vCPUs (Intel Xeon).", "r²SCAN single point with band energies, 3 runs (12 atoms, 64 k-points): from 25 s (bands at 9 k-points) to 27 s (bands at 15 k-points) on 4 vCPUs (Intel Xeon), summing to 78 s.", "HSE06 single point with band energies (12 atoms, 48 k-points, bands at 3 k-points): 60 s on 16 vCPUs (Intel Xeon).", "r²SCAN+SOC single point with band energies (12 atoms, 36 k-points, with a search for the band edges over many further k-points): 19 s on 16 vCPUs (Intel Xeon).", "r²SCAN+SOC ground state and band symmetries (12 atoms, 4×4×4 k-mesh): 2.0 min on 16 vCPUs (Intel Xeon).", "r²SCAN+SOC single point with independent-particle optics (12 atoms, 147 k-points, 1,176-point k-mesh for the optics, 268 bands): 15 min on 16 vCPUs (Intel Xeon).", "r²SCAN single point with independent-particle optics (12 atoms, 147 k-points, 1,176-point k-mesh for the optics, 134 bands): 79 s on 16 vCPUs (Intel Xeon).", "r²SCAN single point with independent-particle optics (12 atoms, 75 k-points, 134 bands, k·p interpolation between the k-points): 2.4 min on 4 vCPUs (Intel Xeon).", "Together these used 5.7 vCPU-hours."]}}